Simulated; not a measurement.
{"material": "amorphous Ge₁₁In₁₁Te₇₈", "family": "selector and phase-change alloys", "design": {"base": "Te", "second": "In", "second_percent": 11, "third": "Ge", "third_percent": 11, "fourth": null, "fourth_percent": 0}, "nominal_atomic_percent": {"Ge": 11.0, "In": 11.0, "Te": 78.0}, "method": "One cell of this glass, which learned potentials quenched from the melt and DFT then relaxed. One cell's values scatter about the glass's. The melts were cooled under a load, which was chosen to bring six trial glasses near their measured densities. So fast a quench leaves more disorder than a real glass has, and the composition may really crystallise or unmix. VASP then calculated the cells in r²SCAN+rVV10 at one k-point, without spin. A cell counts as relaxed if no force is over 0.15 eV/Å. A learned potential proposes how the ions follow a strain or a field, and directions in which it slides are pinned. That can leave one cell's modulus a fifth too high. The moduli are Voigt's averages, an upper bound. Neighbours are counted within 0.4 Å of the sum of their covalent radii but not across four-membered rings, and their means are over the atoms. The mean bond length averages each kind of bond's median. The formation energy is from the elements' crystals and molecules, whose runs had their own cutoff and k-meshes, with no correction. The electrons' responses are plain r²SCAN's. The spectrum is of independent electrons on a finer mesh, with the empty bands raised by HSE06's shift. Tauc's line is fitted where α is 100,000 to 400,000 per cm. The index is at 1550 nm, from that spectrum alone. The index leaves out the defects' absorption, below the Tauc gap or under 0.25 eV in r²SCAN. A nearly gapless cell's index can be a fifth from the others'.", "check_against_measurements": {"summary": "Against measurements on chalcogenide films and glasses, this method's mean error, and its root-mean-square error in a change, were: density 3% low and 4% (32 cases, and 1 with no value); Young's modulus 14% low and 20% (32 cases); index 7% high and 11% (18 cases); dielectric constant κ 4% high and 24% (8 cases, and 2 with no value); Tauc gap 22% low and 29% (27 cases). Over amorphous materials of all sorts, they were 1% high and 2% for 50 bond lengths, and 1% high and 13% for 53 coordination numbers. Between like materials the Tauc gap did no better than predicting no change. There were too few cases to judge dielectric constant κ. No formation energy or thermal conductivity was compared.", "properties": {"density": {"bar": "met", "least_change_taken_as_resolved": "10%"}, "Young's modulus": {"bar": "missed, with an error in a change of 20%, against a bar of 13% and 44% for predicting no change", "least_change_taken_as_resolved": "22%"}, "refractive index": {"bar": "missed, with an error in a change of 11%, against a bar of 3.5% and 22% for predicting no change", "least_change_taken_as_resolved": "13%"}, "mean bond length": {"bar": "missed, with an error in a change of 2.7% among films, against a bar of 2% and 22% for predicting no change", "least_change_taken_as_resolved": "4%"}, "mean coordination number": {"bar": "missed, with an error in a change of 13% (15% among films), against a bar of 10% and 69% for predicting no change", "least_change_taken_as_resolved": "17%"}}, "failed": {"Tauc gap, between like materials": "an error in a change of 29%, against a bar of 9% and 24% for predicting no change"}}, "atoms_in_the_cell": {"Ge": 11, "In": 12, "Te": 80}, "density_g_per_cm3": 5.671, "youngs_modulus_gpa": 21.947, "mean_coordination": 2.66, "mean_bond_length_angstrom": 2.791, "formation_energy_ev_per_atom": -0.031, "refractive_index": 4.47, "tauc_gap_ev": 0.673, "bulk_modulus_gpa": 17.766, "shear_modulus_gpa": 8.48, "hse06_gap_between_levels_at_gamma_ev": 0.371, "failures": ["It gave no response to a field. Its gap in r²SCAN is under 0.25 eV, which is too narrow for a finite field."], "structure_from_the_learned_potential": {"cubic_cell_side_angstrom": 15.15, "positions_angstrom": {"Ge": [[12.183, 10.841, 9.538], [10.621, 2.655, 12.05], [11.789, 5.883, 1.121], [13.689, 11.478, 14.896], [8.104, 6.071, 1.312], [8.661, 11.968, 8.028], [11.332, 4.997, 4.744], [6.516, 6.613, 4.797], [9.268, 10.932, 11.947], [4.074, 3.553, 5.933], [5.771, 0.604, 6.829]], "In": [[0.647, 10.317, 11.737], [3.566, 13.561, 1.867], [13.861, 13.956, 4.876], [2.109, 6.588, 4.629], [1.773, 0.231, 7.193], [6.76, 8.178, 12.452], [14.435, 7.715, 9.619], [3.973, 2.116, 9.748], [5.817, 4.529, 12.555], [3.929, 4.85, 2.175], [3.281, 0.693, 13.663], [1.259, 7.532, 0.606]], "Te": [[6.261, 2.865, 8.0], [13.17, 4.656, 6.909], [7.297, 8.246, 2.976], [13.908, 8.844, 0.412], [12.843, 0.416, 7.049], [15.068, 12.721, 12.859], [3.283, 10.128, 12.801], [10.525, 11.962, 4.553], [5.252, 6.725, 14.357], [4.239, 13.275, 12.831], [2.375, 11.127, 1.222], [13.208, 1.63, 1.765], [13.415, 6.319, 3.113], [2.595, 7.327, 13.218], [14.115, 4.036, 10.02], [0.251, 8.068, 6.05], [11.149, 13.089, 8.887], [10.403, 7.463, 4.961], [10.613, 3.276, 8.447], [5.985, 10.486, 7.084], [2.425, 0.824, 1.154], [1.959, 3.874, 4.061], [14.826, 14.389, 8.733], [10.363, 10.141, 2.289], [1.511, 6.801, 8.258], [3.623, 5.165, 10.452], [5.801, 10.793, 4.284], [14.408, 0.248, 14.919], [8.314, 6.865, 6.71], [13.095, 11.379, 5.642], [3.246, 10.648, 7.802], [7.269, 13.561, 9.741], [12.92, 1.742, 11.139], [5.597, 10.075, 10.778], [5.996, 13.243, 0.39], [4.392, 6.99, 6.27], [12.104, 14.578, 13.339], [5.525, 1.734, 12.163], [1.48, 1.257, 11.52], [6.21, 1.891, 0.812], [7.927, 3.578, 14.583], [3.389, 7.723, 2.394], [2.048, 10.634, 5.359], [11.762, 10.204, 12.034], [10.213, 7.728, 0.108], [2.715, 4.075, 14.87], [4.143, 14.461, 8.478], [11.972, 14.503, 2.85], [3.906, 12.914, 4.653], [0.332, 4.865, 1.085], [5.31, 10.618, 1.044], [14.873, 12.305, 1.991], [14.226, 2.449, 5.619], [4.615, 1.185, 4.623], [8.338, 9.758, 9.8], [10.688, 1.318, 4.654], [14.789, 10.55, 9.06], [10.152, 1.261, 14.202], [5.899, 6.273, 8.956], [2.075, 13.468, 10.896], [10.018, 4.328, 2.312], [10.681, 5.159, 12.747], [6.402, 4.368, 3.437], [1.053, 4.127, 11.983], [11.101, 11.909, 0.276], [8.733, 2.175, 10.304], [13.032, 4.679, 14.291], [2.071, 2.945, 7.756], [7.995, 14.447, 6.338], [1.233, 14.987, 4.495], [9.262, 3.473, 6.049], [7.567, 13.913, 3.617], [14.723, 7.795, 12.411], [8.747, 13.499, 12.049], [7.817, 5.942, 11.031], [11.267, 9.203, 7.709], [8.161, 9.95, 14.071], [8.545, 1.215, 2.671], [14.016, 9.87, 3.181], [11.815, 6.921, 9.103]]}}, "structure_relaxed_by_dft": {"cubic_cell_side_angstrom": 15.364, "positions_angstrom": {"Ge": [[12.207, 11.02, 9.613], [10.867, 2.906, 12.254], [11.906, 5.928, 1.224], [13.91, 11.821, 15.107], [8.651, 6.119, 2.169], [8.688, 12.263, 8.221], [11.139, 4.746, 5.052], [6.521, 6.554, 4.802], [9.295, 11.131, 12.148], [3.966, 3.552, 6.133], [5.832, 0.629, 6.97]], "In": [[0.516, 10.326, 11.866], [3.706, 13.862, 1.806], [14.188, 14.051, 4.831], [2.071, 6.733, 4.704], [1.845, 0.222, 7.344], [6.786, 8.287, 12.72], [14.42, 7.753, 9.749], [4.055, 2.254, 10.012], [6.1, 4.564, 13.007], [3.95, 5.086, 2.208], [3.494, 0.572, 13.75], [1.18, 7.81, 0.668]], "Te": [[6.242, 2.959, 8.09], [13.288, 4.621, 6.587], [7.01, 8.223, 2.855], [14.044, 9.142, 0.283], [13.101, 0.33, 7.025], [0.027, 12.816, 12.989], [3.208, 9.939, 12.83], [10.75, 12.195, 4.603], [5.185, 6.831, 14.59], [4.345, 13.389, 12.899], [2.516, 11.425, 1.046], [13.751, 1.579, 1.558], [13.398, 6.93, 3.164], [2.491, 7.245, 13.484], [14.51, 4.108, 10.204], [0.242, 8.27, 6.129], [11.204, 13.295, 8.938], [10.473, 7.268, 4.803], [10.895, 3.079, 8.597], [5.78, 10.018, 6.954], [2.664, 0.941, 1.02], [2.025, 3.977, 4.163], [15.023, 14.654, 8.832], [10.479, 10.461, 2.421], [1.42, 7.063, 8.36], [3.833, 5.229, 10.752], [5.845, 11.055, 4.217], [14.679, 0.237, 14.765], [8.347, 7.113, 6.615], [13.313, 11.517, 5.659], [3.289, 10.925, 7.758], [7.347, 13.838, 9.976], [12.984, 1.926, 10.93], [5.59, 10.003, 10.84], [6.208, 13.566, 0.46], [4.409, 6.512, 6.437], [12.23, 14.893, 13.437], [5.759, 1.814, 12.417], [1.633, 1.154, 11.613], [6.392, 2.152, 0.853], [8.146, 4.036, 15.167], [3.332, 7.964, 2.501], [1.896, 10.876, 5.432], [11.804, 10.382, 12.119], [10.102, 7.632, 0.386], [2.45, 4.303, 15.272], [4.22, 14.732, 8.651], [12.337, 14.811, 2.762], [3.91, 13.15, 4.623], [0.18, 5.228, 1.436], [5.575, 10.904, 1.01], [15.266, 12.526, 1.954], [14.486, 2.354, 5.578], [4.665, 1.28, 4.773], [8.397, 9.984, 9.975], [10.85, 1.119, 4.656], [14.802, 10.611, 9.18], [10.488, 1.456, 14.404], [6.102, 6.176, 9.347], [2.261, 13.404, 11.01], [11.212, 3.742, 2.634], [11.193, 5.445, 12.674], [6.398, 4.308, 3.419], [1.059, 3.911, 12.224], [11.28, 12.086, 0.305], [8.988, 2.284, 10.523], [13.302, 4.986, 14.534], [2.078, 2.99, 7.942], [8.051, 14.706, 6.364], [1.324, 15.268, 4.6], [9.266, 3.319, 6.232], [7.535, 14.169, 3.65], [14.801, 7.81, 12.551], [8.904, 13.72, 12.237], [8.033, 6.044, 11.389], [11.307, 9.345, 7.794], [8.249, 10.058, 14.311], [8.624, 1.232, 2.713], [14.176, 9.994, 3.067], [11.751, 7.066, 9.23]]}}, "run_times": ["melt and quench on a learned NEP in LAMMPS, and an anneal on PET-MAD-S 1.6, 6 runs (97 to 103 atoms): 732 to 1,036 s each on 4 vCPUs (AMD EPYC, Intel Xeon).", "r²SCAN+rVV10 relaxation in VASP, 6 runs (97 to 103 atoms): 687 to 2,102 s each on 16 vCPUs (AMD EPYC, Intel Xeon).", "r²SCAN response to a field in VASP, 3 runs (97 to 102 atoms): 2,881 to 6,570 s each on 16 vCPUs (AMD EPYC).", "r²SCAN+rVV10 force constants in VASP, 2 runs (97 to 102 atoms): 888 to 900 s each on 16 vCPUs (AMD EPYC, Intel Xeon).", "r²SCAN+rVV10 elastic constants in VASP, 5 runs (97 to 103 atoms): 938 to 1,546 s each on 16 vCPUs (AMD EPYC, Intel Xeon).", "HSE06 levels in VASP, 4 runs (97 to 103 atoms): 178 to 271 s each on 16 vCPUs (AMD EPYC, Intel Xeon).", "r²SCAN optical spectrum in VASP, 4 runs (97 to 103 atoms): 504 to 1,218 s each on 16 vCPUs (AMD EPYC).", "r²SCAN response to a field in VASP, with no result: 154 s on 16 vCPUs (AMD EPYC).", "r²SCAN+rVV10 elastic constants in VASP, with no result: 998 s on 16 vCPUs (Intel Xeon)."]}